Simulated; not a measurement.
{"formula": "GaAs", "space_group": "F-43m", "property": "point defect", "of": {"defect": "Mo on Ga's site"}, "method": {"name": "DD-RSH-CAM supercell at one k-point, with the atoms relaxed from where r²SCAN left them after a search in PBEsol, and corrected for its size, with r²SCAN's changes of energy in a larger supercell of 128 atoms", "program": "VASP 6.6.1, with our DFT code for the band gap and the permittivities, and pydefect 0.10.1 for the correction", "known_error": "Only four levels of V to Ni in semiconductors were checked, which were 0.5 eV from measured ones on average and up to 1.2; those tests had no larger supercell, no relaxation in the hybrid and no 4d or 5d guest. This method failed a later check on impurities of many sorts, though it would have passed without the cases in Ge. It missed 6 of 24 measured levels, and we allowed at most a fifth. With each missed one put at a band edge, it was off by 19% of the gap on average, and a guess of mid-gap by 28%. That leaves out 82 more, which it hadn't settled or hadn't been run for. Of the 17 in hosts other than Ge it missed 3, and was off by 14%, against that guess's 25%."}, "notes": ["Where Mo has a partly filled d or f shell, its levels are less sure, since its starting structures and spins come from semilocal functionals, and a hybrid too can misplace such a shell.", "Each charge's spin was chosen at a k-point that splits degenerate levels, and in PBEsol unless another came close there, so a higher one may be the true one. Only the nearest neighbours are listed, so longer bonds may be left out."], "caution": "Some of these results are doubtful; see the notes after them.", "structure": {"cell": {"a": 5.666}, "sites": [["Ga", "4a", 0, 0, 0], ["As", "4c", 0.25, 0.25, 0.25]], "relaxed_in": "r²SCAN", "starting_structure": "a measured one from the Crystallography Open Database"}, "values": {"host_band_gap_eV": 1.53, "stable_charges": [1, 0, -1], "transition_levels": [{"charges": "+1/0", "above_valence_band_eV": 0.85, "below_conduction_band_eV": 0.68}, {"charges": "0/-1", "above_valence_band_eV": 1.46, "below_conduction_band_eV": 0.07}], "capture_of_a_carrier": {"charge_before": 0, "captures": "hole", "zero_phonon_line_eV": 0.85, "relaxation_energy_eV": 0.27, "mean_phonon_energy_meV": 22, "huang_rhys_factor": 12.5, "classical_barrier_to_nonradiative_capture_eV": 0.3, "emission_peak_if_radiative_eV": 0.57, "emission_width_at_300_K_eV": 0.29}}, "measured": ["Measured on GaAs (F-43m): defect level below the conduction band 0.806 eV (for Mo, acceptor, substitutional, Ga site uncertain, luminescence)."], "ground_state": {"method": "r²SCAN", "program": "our DFT code", "energy_above_hull_meV_per_atom": 0, "magnetic_order": "none"}, "notes_on_the_results": {"notes": ["Charges from +3 to −3 were calculated, in a supercell of 54 atoms whose images lie 12.0 Å apart. There, at one mean-value k-point, away from Γ, VASP relaxed 27 defect structures with PBEsol, and then, with r²SCAN, the best at each charge that the defect held. A relaxation stops, often at its first step in the second functional, once it is predicted to gain under 4 meV more in the first or 8 meV in the second, and that gain is counted. One that runs out of steps may have up to 50 meV left. The size correction (after Kumagai and Oba) uses a static permittivity of 13.6.", "VASP then relaxed the perfect cell and six of the defect's structures in DD-RSH-CAM, on the same lattice. The perfect cell's atoms hardly moved. The valence-band top is the perfect cell's highest level, moved by r²SCAN's step from its k-point to the true top, and the gap of 1.5 eV is DD-RSH-CAM's by our DFT code. DD-RSH-CAM's share of exact exchange falls from 100% at short range to 9% at long range, which is the inverse of the crystal's electronic permittivity, and is half way between at 0.4 Å.", "With r²SCAN, VASP also relaxed the states that are stable or nearly so in a larger supercell, of 128 atoms whose images lie 16.0 Å apart, and corrected them likewise. That changed their energies by −0.07 eV at +1, +0.01 eV at 0 and −0.08 eV at −1. DD-RSH-CAM wasn't run in that cell, and its energies at those charges are given the same changes.", "As the Fermi level rises through the gap, the defect's charge goes from +1 to 0, then −1. (+1/0) lies 0.85 eV above the valence-band top and 0.68 eV below the conduction-band bottom. (0/−1) lies 1.46 eV above the valence-band top and 0.07 eV below the conduction-band bottom.", "Counting from the valence-band top, the study from r²SCAN's energies, in HSE06's gap of 1.4 eV, has (+1/0) at 0.86 eV; (0/−1) at 1.12 eV. That puts (+1/0) 0.49 eV and (0/−1) 0.24 eV below HSE06's conduction-band bottom.", "At a charge of +1, with two unpaired electrons and 82% of the atoms' spin on one Mo, it has 4 As at 2.47 Å, where Ga had 4 As at 2.45 Å. At a charge of 0, with three unpaired electrons and 84% of the atoms' spin on one Mo, it has 4 As at 2.48 Å, where Ga had 4 As at 2.45 Å. At a charge of −1, it has 4 As at 2.41 Å, where Ga had 4 As at 2.45 Å.", "The defect's own relaxation in DD-RSH-CAM gained 0.04 eV at +3, 0.01 eV at +1, 0.01 eV at 0, 0.01 eV at −1, 0.01 eV at −2 and 0.01 eV at −3.", "At a charge of 0 the defect can capture a hole from the valence-band top, which frees 0.85 eV. The atoms then move, by 3.4 amu^½ Å in mass-weighted distance, and give 0.27 eV to phonons, so the emission peaks at 0.57 eV. Of that relaxation, 0.04 eV is the correction for the cell's size, mostly for the ions' polarisation beyond it. The motion and its forces are only those within the cell. By the forces that set off that motion, the phonons' mean energy is 22 meV, and so the Huang–Rhys factor is 12. That makes the band 0.18 eV wide at half its height in the cold, and 0.29 eV at 300 K. The two states' parabolas cross 0.30 eV up, which is the classical barrier to capture without light. Any error in DD-RSH-CAM's gap passes into these energies. Stiff modes rule the phonons' mean energy, so the Huang–Rhys factor is a lower bound. This isn't the light of a transition within Mo's own d or f shells, which wasn't calculated. This hybrid's light wasn't checked against measurement.", "In r²SCAN another spin lay about as low at a charge of 0. The hybrid may not have been run with that spin, so such a charge may be more stable than it seems here.", "The level (0/−1) lies so near the conduction-band bottom that the charge −1 may not be stable.", "The functionals r²SCAN, HSE06 and DD-RSH-CAM agree that this defect can turn positive (a donor level) or negative (an acceptor level), and that it is stable at a charge of +1, 0 and −1. A level counts here however deep it is, and needn't dope the crystal. Of the levels that can be compared, (0/−1) differs most: r²SCAN, HSE06 and DD-RSH-CAM put it 82%, 94% and 95% of the way up their gaps, and differ by 13% of the gap. These results aren't independent: each hybrid starts from r²SCAN's structures and spins and tries no other charge, and r²SCAN takes HSE06's band edges.", "Across a series of dopants on Ga's site in this crystal, r²SCAN, HSE06 and DD-RSH-CAM mostly agree on the trend of the levels that all three give as values. Among 19 dopants, 142 pairs of those levels have the same charges and lie at least 5% of the gap apart in some functional, and all three put 128 of these pairs in the same order. That leaves out any level that one of them doesn't settle, on which they may agree less. On whether a dopant can turn positive, negative, both or neither anywhere in the gap, they agree for 26 of the 29 whose stable charges all three give.", "The remaining notes are on the crystal's structure and ground state.", "At its size, the gap in r²SCAN is typically 20 to 40% too narrow, by our tests, and can be under half the real one."]}, "run_times": {"this_property": ["Our DFT code, r²SCAN DFPT permittivity and Born charges with their ground state (2 atoms, 8×8×8 k-mesh, further k-points of its own for the field's response): 8 s on 4 vCPUs (Intel Xeon).", "Our DFT code, RPA@r²SCAN dielectric matrix at one q-point with its ground state (2 atoms, 2×2×2 k-mesh, 408 empty bands, 150 eV screening cutoff): 3 s on 4 vCPUs (Intel Xeon).", "Our DFT code, DD-RSH-CAM single point (2 atoms, 7×7×7 k-mesh): 7 s on 16 vCPUs (Intel Xeon).", "Our DFT code, DD-RSH-CAM's screened stand-in single point with band energies (2 atoms, 7×7×7 k-mesh, bands at 1 k-point): 9 s on 16 vCPUs (Intel Xeon).", "Our DFT code, r²SCAN single point (2 atoms, 6×6×6 k-mesh): 3 s on 4 vCPUs (AMD EPYC).", "Our DFT code, HSE06 single point with band energies (2 atoms, 7×7×7 k-mesh, bands at 1 k-point): 8 s on 16 vCPUs (AMD EPYC).", "Our DFT code, r²SCAN single point with band energies (2 atoms, 7×7×7 k-mesh, bands at 4 k-points): 4 s on 4 vCPUs (AMD EPYC).", "Our DFT code, r²SCAN DFPT Γ-point phonons, permittivity and Born charges with their ground state (2 atoms, 8×8×8 k-mesh, further k-points of its own for the field's response): 16 s on 4 vCPUs (Intel Xeon).", "pydefect, finite-size charge corrections, 40 runs: 2 to 3 s each on 4 vCPUs (AMD EPYC), summing to 1.8 min.", "Its runs, timed or not, include those on the perfect crystal, and the semilocal search for the defect's structures."]}}